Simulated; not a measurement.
{"formula": "HfZr3Ni2", "space_group": "Fmm2", "property": "electric field gradients and quadrupole couplings", "method": {"name": "r²SCAN", "program": "our DFT code", "known_error": "In our tests on 74 crystals, 83 quadrupole couplings of various elements lay typically 10% from the measured ones, and within 25% four times in five, though small ones can be far off."}, "notes": ["The gradients are for atoms at rest. Vzz is the tensor's principal value of largest size. A coupling is the size of eQVzz/h, for the isotope's tabulated quadrupole moment Q (Stone, IAEA, INDC(NDS)-0833, 2021). A site's number counts its element's sites in the structure's order.", "Spin–orbit coupling is left out, which can move the gradients at and beside Hf. In our tests it moved some heavy elements' by next to nothing, and Bi's in Bi₂Se₃ by over half.", "The gradient at Ni is less sure than the known error says. In our repeats of gradients over 0.3 × 10²¹ V/m² that passed our other checks, our DFT code's and VASP's sizes differed by over a quarter at 17 of 48 sites of Ni and 12 of 44 of Ir, against 4% of all others."], "caution": "Some of these results are doubtful; see the notes after them.", "structure": {"cell": {"a": 5.224, "b": 8.892, "c": 9.376}, "sites": [["Hf", "4a", 0, 0, 0], ["Zr", "4a", 0, 0, 0.3239], ["Zr", "8c", 0, 0.1655, 0.6618], ["Ni", "8b", 0.25, 0.25, 0.4129]], "relaxed_in": "r²SCAN", "starting_structure": "a calculated one from the Open Quantum Materials Database"}, "values": {"sites": {"Hf": {"Vzz_1e21_V_per_m2": -14.4, "asymmetry": 0.23, "Vzz_axis": "along b", "isotope": "177Hf", "quadrupole_coupling_size_MHz": 1176, "highest_NQR_line_MHz": 251}, "Zr1": {"Vzz_1e21_V_per_m2": -5.42, "asymmetry": 0.11, "isotope": "91Zr", "quadrupole_coupling_size_MHz": 23.1, "highest_NQR_line_MHz": 6.9}, "Zr2": {"Vzz_1e21_V_per_m2": -10.2, "asymmetry": 0.72, "isotope": "91Zr", "quadrupole_coupling_size_MHz": 43.5, "highest_NQR_line_MHz": 12.0}, "Ni": {"Vzz_1e21_V_per_m2": -1.33, "asymmetry": 0.89, "isotope": "61Ni", "quadrupole_coupling_size_MHz": 5.2, "highest_NQR_line_MHz": 2.92}}}, "ground_state": {"method": "r²SCAN", "program": "our DFT code", "energy_above_hull_meV_per_atom": 11, "magnetic_order": "none"}, "notes_on_the_results": {"notes": ["At Zr1, Zr2 and Ni, a coarser mesh of k-points may change the gradient by up to a quarter, or by 0.04 × 10²¹ V/m² where it is small.", "Where the asymmetry is near 1, Vzz's sign and axis say little."]}, "run_times": {"this_property": ["Our DFT code, r²SCAN single point with electric field gradients (6 atoms, 3,645 k-points): 37 s on 16 vCPUs (AMD EPYC).", "Our DFT code, r²SCAN single point with electric field gradients (6 atoms, 1,764 k-points): 45 s on 4 vCPUs (AMD EPYC).", "Together these used 13 vCPU-minutes."]}}